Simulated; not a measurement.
{"formula": "TbErNCl3", "space_group": "C2/m", "property": "effective masses", "method": {"name": "r²SCAN+rVV10 without spin–orbit coupling or phonons, as the bare bands' conductivity masses, averaged over each edge's carriers at 300 K", "program": "Our DFT code and BoltzTraP2 26.3.1", "known_error": "We have no test with 4f electrons in the core, and in our tests against HSE06 with spin–orbit coupling, r²SCAN's mean masses were 8% off for the electrons of 12 semiconductors and 13% off for the holes of nine, which were mostly too light."}, "notes": ["A carrier's mass is the harmonic mean over directions.", "The distance to the next band is the least at one k-point, among the states within 0.1 eV of the edge.", "Real 4f levels, which are left out, can lie within the gap, and then take the place of a band edge.", "Values are capped at 50 mₑ. A heavier mass is only rough, and the interpolation's noise can make it far too light.", "Coordinates of k are in the reciprocal axes of the conventional cell.", "The remaining notes are on the crystal's structure and ground state.", "Tb and Er are calculated as trivalent, with their 4f electrons held in the core, so those moments and levels are left out. Their PAW files are pslibrary's, regenerated with an added f projector that was set by agreement with VASP.", "The gap in r²SCAN+rVV10 is usually too narrow, but the 4f levels that are left out, above all Pr's and Tb's, can really lie inside a wide gap, and make the real one narrower still."], "caution": "The crystal's structure or ground state is in some doubt; see the notes after the results.", "values": {"electron_mass_mₑ": 1.5, "electron_masses_by_direction_mₑ": {"along b": 0.93, "at 13° from a": 1.4, "at 13° from the normal to the ab plane": 4.2}, "electron_density_of_states_mass_mₑ": 1.5, "effective_density_of_conduction_states_at_300_K_per_cm3": 4.8e+19, "conduction_bottom_at": "zone-boundary point k = (1, 0, 0)", "distance_to_the_next_conduction_band_eV": 1.46, "hole_mass_mₑ": 2.3, "hole_masses_by_direction_mₑ": {"along b": 0.78, "at 10° from [101]": "over 50", "at 15° from [10−1]": "over 50"}, "hole_density_of_states_mass_mₑ": 7.9, "effective_density_of_valence_states_at_300_K_per_cm3": 5.6e+20, "valence_top_at": "zone-boundary point k = (0.5, 0.5, 0)", "distance_to_the_next_valence_band_eV": 0.54}, "structure": {"cell": {"a": 15.341, "b": 3.8, "c": 10.318, "beta": 118.96}, "sites": [["Tb", "4i", 0.1366, 0, 0.2938], ["Er", "4i", 0.4114, 0, 0.0479], ["N", "4i", 0.425, 0, 0.8445], ["Cl", "4i", 0.0551, 0, 0.7461], ["Cl", "4i", 0.2265, 0, 0.1122], ["Cl", "4i", 0.3399, 0, 0.4836]], "relaxed_in": "r²SCAN+rVV10", "starting_structure": "a calculated one from the Open Quantum Materials Database"}, "ground_state": {"method": "r²SCAN+rVV10", "program": "our DFT code", "energy_above_hull_meV_per_atom": 1, "magnetic_order_without_4f_moments": "none"}, "notes_on_the_results": {"notes": ["Holes, whose edge lies at the zone-boundary point k = (0.5, 0.5, 0): 0.78 mₑ along b, 2600 at 10° from [101] and 5800 at 15° from [10−1], with a harmonic mean of 2.33. Their density-of-states mass, with all bands and valleys, is 7.95 mₑ. At the edge's own wavevector, the next band lies 0.74 eV lower. Among the states within 0.1 eV of the edge, that vertical distance falls to about 0.54 eV.", "The remaining notes are on the crystal's structure and ground state.", "The crystal's strongest bonds, judged by their lengths, formed layers before its relaxation, and now form a three-dimensional network."]}, "run_times": {"this_property": ["Our DFT code, r²SCAN+rVV10 single point with band energies, 5 runs (12 atoms, 36 k-points): from 5 s (bands at 64 k-points) to 34 s (bands at 320 k-points) on 16 vCPUs, summing to 90 s.", "Our DFT code, r²SCAN+rVV10 single point with band energies (12 atoms, 36 k-points, bands at 1 k-point): 16 s on 4 vCPUs (Intel Xeon).", "BoltzTraP2, band interpolation and Boltzmann transport (12 atoms, 2 bands, 570 irreducible k-points): 4 s on 4 vCPUs (Intel Xeon).", "Together these used 25 vCPU-minutes."]}}